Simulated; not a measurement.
{"series": "Scattering at the faces of RhAl (CsCl type), flat and bare", "what_changes": "the face", "about": "These values are gathered from the members' own records, and the series may have further members that aren't given here. A pair of members is compared in the methods that have both. The methods disagree on it if two put it in opposite orders, each by more than any stated margin, and it's otherwise too close to tell if one is within that margin. Signs are counted likewise. A percentage is null where the mean size is within the margin. Agreement between methods doesn't show that they're right.", "quantities": [{"quantity": "drift_lost", "methods_and_checks": ["Plane-wave PAW DFT in the DFT code gave the probabilities with which the face reflects each Bloch state at the Fermi level of a half-infinite crystal into each other one. Boltzmann's equation then gave what that costs a current along the face, with the crystal's own band velocities and one mean free path for all states. Nothing is fitted. Each face is flat, and was relaxed in r²SCAN in its smallest repeat. All methods share those structures. Faces and their endings were chosen by their geometry, and not by their energies. drift_lost is 0 for a face that keeps every electron's velocity along it, and 1 for a diffuse one, and it passes 1 where electrons are turned back. One minus it is the specularity that gives a thick film the same resistivity under Fuchs' boundary condition on this crystal's own Fermi surface. That isn't the one that the free-electron formula would fit, nor the share that keeps its wavevector. The added resistivity times the thickness is for one such face on a film that is much thicker than the mean free path, and doesn't depend on that path. Both are means over the current's directions in the face, unless one is named. A point defect's cross-section is the rise in drift_lost over the flat bare face's, times the area for each defect. The atoms are frozen. Left out are roughness on scales beyond the cell, any conduction by surface states or by a covering layer itself, collisions while an electron lingers at the face, and a thin film's own quantised bands. This method missed its lab check. The main method differed from 14 measured rises in resistivity of thin single-crystal films, of 6 elemental metals, by a factor of 1.8 on average (all too low), with a guessed roughness or cover and the other face diffuse. In the one magnet it was over fourfold too low. It differed from 12 measured effects of covering or roughening a face by a factor of 2.0 on average, and on differences between one metal's covers did hardly better than predicting none. Nearly all of those measurements are from one laboratory. No compound has a firm check. Earlier calculations of scattering at faces missed too. For adsorbates in eight small cells, a cutoff of 570 eV, a thicker slab and a denser self-consistent mesh each moved drift_lost by at most 1.5%, four times the summed k-points by at most 3% (but one bare face's by 7%), and a deeper and finer relaxation by at most 6%. Cells 1.5 times as wide moved it by at most 3% for four rough faces and by +13% for an oxidised one, and raised four lone adsorbates' cross-sections by 0 to 23%. A smearing of 0.2 eV can itself change a face's reflections. Quantum wave packets, in tight-binding models fitted to DFT, were run on wide unrelaxed films 4 to 10 nm thick, with a lifetime of 15 fs. Their rise over the bulk's resistivity was the following multiple of this model's for the same finite film: 1.07 to 1.4 for rough Cu(111) and Cu(100), 1.4 to 1.6 for rough Rh(111), 1.6 to 2.4 for rough Mo(100), 0.8 to 0.9 for flat Cu(111), 1.2 to 1.3 for flat Rh(111), and 1.6 to 1.9 for flat Mo(100). On flat Cu(100) they gave a rise of 2 to 4%, where this model gives under 0.5%."], "members": [{"member": "RhAl(100), ending in Al", "note": "Its values are averaged over the thermal window at 300 K, and aren't the Fermi level's alone. With one lifetime in place of one path, its drift_lost in r²SCAN is 0.03.", "r²SCAN": 0.038, "PBEsol": 0.031, "LAK": 0.038}, {"member": "RhAl(100), ending in Rh", "note": "Its values are averaged over the thermal window at 300 K, and aren't the Fermi level's alone. With one lifetime in place of one path, its drift_lost in r²SCAN is 0.02.", "r²SCAN": 0.021, "PBEsol": 0.021, "LAK": 0.016}, {"member": "RhAl(110)", "note": "Its values are averaged over the thermal window at 300 K, and aren't the Fermi level's alone. With one lifetime in place of one path, its drift_lost in r²SCAN is 0.09.", "r²SCAN": 0.102, "PBEsol": 0.107, "LAK": 0.093}, {"member": "RhAl(111), ending in Al", "r²SCAN": 0.503, "PBEsol": 0.523, "LAK": 0.474}, {"member": "RhAl(111), ending in Rh", "r²SCAN": 0.497, "PBEsol": 0.515, "LAK": 0.471}], "agreement": {"margin": 0.02, "all methods": {"on_each_member's_sign": {"agree": 4, "disagree": 0, "too_close_to_tell": 1}, "on_each_pair's_order": {"agree": 8, "disagree": 0, "too_close_to_tell": 2}}, "PBEsol against r²SCAN": {"on_each_member's_sign": {"agree": 5, "disagree": 0}, "on_each_pair's_order": {"agree": 8, "disagree": 0, "too_close_to_tell": 2}, "mean_difference": 0.0072, "mean_absolute_difference_as_percent_of_the_mean_size": 4.3, "mean_absolute_difference_in_changes_between_members_as_percent_of_their_mean_size": 5.1}, "LAK against r²SCAN": {"on_each_member's_sign": {"agree": 4, "disagree": 0, "too_close_to_tell": 1}, "on_each_pair's_order": {"agree": 8, "disagree": 0, "too_close_to_tell": 2}, "mean_difference": -0.0138, "mean_absolute_difference_as_percent_of_the_mean_size": 5.9, "mean_absolute_difference_in_changes_between_members_as_percent_of_their_mean_size": 5.6}}}, {"quantity": "one face's added resistivity times the film's thickness, in µΩ cm nm", "methods_and_checks": ["Plane-wave PAW DFT in the DFT code gave the probabilities with which the face reflects each Bloch state at the Fermi level of a half-infinite crystal into each other one. Boltzmann's equation then gave what that costs a current along the face, with the crystal's own band velocities and one mean free path for all states. Nothing is fitted. Each face is flat, and was relaxed in r²SCAN in its smallest repeat. All methods share those structures. Faces and their endings were chosen by their geometry, and not by their energies. drift_lost is 0 for a face that keeps every electron's velocity along it, and 1 for a diffuse one, and it passes 1 where electrons are turned back. One minus it is the specularity that gives a thick film the same resistivity under Fuchs' boundary condition on this crystal's own Fermi surface. That isn't the one that the free-electron formula would fit, nor the share that keeps its wavevector. The added resistivity times the thickness is for one such face on a film that is much thicker than the mean free path, and doesn't depend on that path. Both are means over the current's directions in the face, unless one is named. A point defect's cross-section is the rise in drift_lost over the flat bare face's, times the area for each defect. The atoms are frozen. Left out are roughness on scales beyond the cell, any conduction by surface states or by a covering layer itself, collisions while an electron lingers at the face, and a thin film's own quantised bands. This method missed its lab check. The main method differed from 14 measured rises in resistivity of thin single-crystal films, of 6 elemental metals, by a factor of 1.8 on average (all too low), with a guessed roughness or cover and the other face diffuse. In the one magnet it was over fourfold too low. It differed from 12 measured effects of covering or roughening a face by a factor of 2.0 on average, and on differences between one metal's covers did hardly better than predicting none. Nearly all of those measurements are from one laboratory. No compound has a firm check. Earlier calculations of scattering at faces missed too. For adsorbates in eight small cells, a cutoff of 570 eV, a thicker slab and a denser self-consistent mesh each moved drift_lost by at most 1.5%, four times the summed k-points by at most 3% (but one bare face's by 7%), and a deeper and finer relaxation by at most 6%. Cells 1.5 times as wide moved it by at most 3% for four rough faces and by +13% for an oxidised one, and raised four lone adsorbates' cross-sections by 0 to 23%. A smearing of 0.2 eV can itself change a face's reflections. Quantum wave packets, in tight-binding models fitted to DFT, were run on wide unrelaxed films 4 to 10 nm thick, with a lifetime of 15 fs. Their rise over the bulk's resistivity was the following multiple of this model's for the same finite film: 1.07 to 1.4 for rough Cu(111) and Cu(100), 1.4 to 1.6 for rough Rh(111), 1.6 to 2.4 for rough Mo(100), 0.8 to 0.9 for flat Cu(111), 1.2 to 1.3 for flat Rh(111), and 1.6 to 1.9 for flat Mo(100). On flat Cu(100) they gave a rise of 2 to 4%, where this model gives under 0.5%."], "members": [{"member": "RhAl(100), ending in Al", "note": "Its values are averaged over the thermal window at 300 K, and aren't the Fermi level's alone. With one lifetime in place of one path, its drift_lost in r²SCAN is 0.03.", "r²SCAN": 1.58, "PBEsol": 1.27, "LAK": 1.64}, {"member": "RhAl(100), ending in Rh", "note": "Its values are averaged over the thermal window at 300 K, and aren't the Fermi level's alone. With one lifetime in place of one path, its drift_lost in r²SCAN is 0.02.", "r²SCAN": 0.88, "PBEsol": 0.87, "LAK": 0.7}, {"member": "RhAl(110)", "note": "Its values are averaged over the thermal window at 300 K, and aren't the Fermi level's alone. With one lifetime in place of one path, its drift_lost in r²SCAN is 0.09.", "r²SCAN": 2.88, "PBEsol": 2.95, "LAK": 2.71}, {"member": "RhAl(111), ending in Al", "r²SCAN": 14.26, "PBEsol": 14.52, "LAK": 13.94}, {"member": "RhAl(111), ending in Rh", "r²SCAN": 14.1, "PBEsol": 14.3, "LAK": 13.86}], "agreement": {"margin": 0.3, "all methods": {"on_each_member's_sign": {"agree": 5, "disagree": 0}, "on_each_pair's_order": {"agree": 9, "disagree": 0, "too_close_to_tell": 1}}, "PBEsol against r²SCAN": {"on_each_member's_sign": {"agree": 5, "disagree": 0}, "on_each_pair's_order": {"agree": 9, "disagree": 0, "too_close_to_tell": 1}, "mean_difference": 0.042, "mean_absolute_difference_as_percent_of_the_mean_size": 2.5, "mean_absolute_difference_in_changes_between_members_as_percent_of_their_mean_size": 3.4}, "LAK against r²SCAN": {"on_each_member's_sign": {"agree": 5, "disagree": 0}, "on_each_pair's_order": {"agree": 9, "disagree": 0, "too_close_to_tell": 1}, "mean_difference": -0.17, "mean_absolute_difference_as_percent_of_the_mean_size": 2.9, "mean_absolute_difference_in_changes_between_members_as_percent_of_their_mean_size": 2.1}}}]}